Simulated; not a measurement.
{"formula": "Sr3Zn4Ge2", "space_group": "C2/m", "property": "relaxed structure and formation energy", "method": {"name": "r²SCAN", "program": "dft", "known_error": "On alloys and other crystals with few anions or none in our tests, it missed measured formation enthalpies by 0.05 eV per atom and volumes by 1.5% on average. Its competing phases and elements may have used any of our builds. Put on one zero, their energies agreed within 0.13 meV per atom in nine of ten, but about one magnetic run in fifty ended in another state."}, "notes": ["A learned potential took the relaxation's first steps, and DFT finished it. No distortion of lower symmetry was looked for, except any that an order of spins or orbitals brings, so the crystal may be unstable against one.", "The hull is built from a list of measured and predicted phases of these elements, in the same method. Most of those were relaxed by a learned potential and then loosely by DFT, which in a few left the potential's cell as it was.", "The states at the Fermi level are averaged over about 0.1 eV.", "A label such as Sr1 counts that element's sites, in the structure's order.", "The formation energy is relative to fcc Sr (ferromagnetic in r²SCAN, unlike the real metal; the moments lower that metal by about 8 meV per Sr atom), hcp Zn and diamond Ge.", "Our list of phases has no other structure of this formula, so none was compared."], "structure": {"cell": {"a": 11.714, "b": 4.371, "c": 8.828, "beta": 101.79}, "sites": [["Sr", "2a", 0, 0, 0], ["Sr", "4i", 0.332, 0, 0.3385], ["Zn", "4i", 0.0512, 0, 0.3847], ["Zn", "4i", 0.2767, 0, 0.9386], ["Ge", "4i", 0.3903, 0, 0.7255]], "relaxed_in": "r²SCAN", "before_relaxation": {"source": "a calculated one from the Alexandria database", "space_group": "C2/m", "cell": {"a": 11.718, "b": 4.442, "c": 8.914, "beta": 103}, "sites": [["Sr", "2a", 0, 0, 0], ["Sr", "4i", 0.331, 0, 0.3383], ["Zn", "4i", 0.0507, 0, 0.385], ["Zn", "4i", 0.2775, 0, 0.9402], ["Ge", "4i", 0.3912, 0, 0.726]]}}, "values": {"formation_energy_eV_per_atom": -0.481, "energy_above_hull_meV_per_atom": 29, "cohesive_energy_eV_per_atom": 2.6, "band_gap_eV": 0.0, "states_at_fermi_level_per_eV_per_atom": 0.43, "unenhanced_sommerfeld_coefficient_mJ_per_K2_per_mol_of_atoms": 1.01, "density_g_per_cm3": 5.03, "volume_Å3_per_atom": 24.58, "magnetic_order": "none", "dimensions_of_bonding": 3, "is_polar": false, "nearest_neighbours_Å": {"Zn–Ge": 2.52, "Sr–Ge": 3.32, "Sr–Zn": 3.33}, "neighbours": {"Sr1": "4 Ge at 3.32 Å and 8 Zn (2 at 3.33, 4 at 3.37 and 2 at 3.39 Å)", "Sr2": "8 Zn at 3.33 to 3.46 Å and 4 Ge (1 at 3.34, 2 at 3.36 and 1 at 3.41 Å)", "Zn1": "2 Ge at 2.54 Å, 1 Zn at 2.57 Å and 6 Sr (3 at 3.33, 2 at 3.35 and 1 at 3.40 Å)", "Zn2": "1 Ge at 2.52 Å, 2 Zn at 2.57 Å and 6 Sr at 3.33 to 3.46 Å", "Ge": "3 Zn (1 at 2.52 and 2 at 2.54 Å) and 6 Sr at 3.32 to 3.41 Å"}, "lowest_mixture_of_other_formulas": [{"formula": "SrZnGe", "space_group": "P6_3/mmc", "share_of_atoms": 0.5, "formation_energy_eV_per_atom": -0.63, "structure_is_by_analogy": true}, {"formula": "SrZn5", "space_group": "Pnma", "share_of_atoms": 0.333, "formation_energy_eV_per_atom": -0.26, "structure_is_from": "the Materials Project"}, {"formula": "Sr2Ge", "space_group": "Pnma", "share_of_atoms": 0.167, "formation_energy_eV_per_atom": -0.649, "structure_is_from": "the Materials Project"}], "energy_above_that_mixture_meV_per_atom": 29}, "notes_on_the_results": {"notes": ["The relaxed crystal is itself among the listed phases, one from Alexandria.", "No lower state came from starting with parallel spins."]}, "run_times": {"relaxation_and_ground_state": ["The learned potential PET-MAD, first guess at the structure, which DFT may not use (9 atoms): 15 s on 4 vCPUs (AMD EPYC).", "r²SCAN single point, 2 runs (9 atoms): 12 s (162 k-points, light settings) and 18 s (48 k-points, spin-polarised) on 4 vCPUs (AMD EPYC).", "r²SCAN single point, 3 runs (9 atoms): from 6 s to 12 s (both of those: 162 k-points, spin-polarised, light settings) on 16 vCPUs (AMD EPYC), summing to 29 s.", "r²SCAN relaxation (9 atoms, 200 k-points, 5 steps): 12 s on 16 vCPUs (AMD EPYC).", "r²SCAN single point with band energies (9 atoms, 200 k-points, bands at 315 k-points): 14 s on 16 vCPUs (AMD EPYC).", "Together these used 18 vCPU-minutes."]}}